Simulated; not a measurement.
{"material": "amorphous Sc₀.₉Si₀.₁O₁.₅₅ on 3C-SiC", "family": "amorphous insulators on silicon, germanium and other cubic channels", "design": {"channel": "3C-SiC", "host": "Sc", "guest": "Si", "share": 0.1, "nitrogen": 0}, "what": "one periodic stack of amorphous Sc₀.₉Si₀.₁O₁.₅₅ and 3C-SiC(001), with two interfaces", "formula": "Sc30C60O71Si73", "method": "A stack is periodic, with two abrupt interfaces on 3C-SiC(001), and has no native oxide, interlayer, hydrogen or fixed charge. Both of the channel's faces end in Si. The insulator has just enough extra anions to take the electrons of the faces' cut bonds. The insulator was melted and quenched between the faces by the learned potential PET-MAD, with every mass set to 25 u, under restraints that keep the channel whole, its back bonds free of anions, the anions apart and the film unpolarised. Then r²SCAN relaxed it for up to about eight steps at one k-point, with the channel's inner planes held, and lined up the two sides by the potentials at their atoms. The insulator's edges are medians over 6 cells of the glass alone, which PET-MAD quenched and r²SCAN relaxed. They are from PBE0 with 1/ε∞ of exact exchange, in one snapshot of PET-MAD's zero-point and 300 K vibrations. The channel's edges are HSE06's at r²SCAN's lattice, with the valence edge raised as spin–orbit coupling raises r²SCAN's. The code is our DFT code, but for the channel's lattice and spin–orbit shift and the glass's ε∞, which are VASP's.", "check_against_measurements": {"summary": "This method failed its check, against internal photoemission from one group on 12 channels and photoemission from seven groups on silicon. Between channels, a change in the insulator's conduction edge over the channel's valence edge was 0.68 eV off (root mean square), where 0.5 was allowed and predicting no change gives 0.70. A change of insulator was 0.69 eV off for electrons, against 0.64, and 0.87 for holes, against 0.92. Without silica, both were about twice as far off as predicting no change. Against internal photoemission, the conduction edges of insulators other than silica lay 0.5 eV too low on silicon, on average, and 0.5 eV too high on germanium. Barriers for holes were 0.7 eV too high on average, and Al₂O₃'s and HfO₂'s on silicon 0.9 to 2.3 eV too high. Nine of the alloy channels weren't compared, SiGe among them. The channel's gap, which the barrier for electrons subtracts, is unchecked, as are the density, the permittivity and the bonds.", "properties": {}}, "caveats": ["The potential feels no long-range field, and it sets where the ions near the interface end up, and so the interface's dipole. Melting eight pairs again in r²SCAN moved their mean barriers by up to 0.7 eV, and the standard errors leave that out.", "A stack has a gap if r²SCAN gives it over 0.3 eV at its one k-point. The others are averaged in, and the mean is unsound if they are the majority.", "By our own rule, a cell is partly crystallised if its cations' strongest Bragg peak is over half a perfect crystal's. Glassy ones have 0.15 to 0.4 of it, and some lie between.", "The hybrid's gaps of these glasses can miss those of real films by about 2 eV either way. Silica's is 9.9 eV against a measured 8.9 (Afanas'ev and Stesmans, 2000)."], "this_stack": {"electron_barrier_ev": 2.973, "hole_barrier_ev": 0.972, "r2scan_gap_at_one_k_point_ev": 2.471}, "mean_of_all_stacks": {"electron_barrier_ev": 2.749, "hole_barrier_ev": 1.195, "percent_with_a_gap": 100.0}, "partly_crystallised": false, "strongest_bragg_peak_of_the_cations": 0.301, "mean_atom_of_the_channel_faces": {"bonds_to_insulator_anions": 2.05, "bonds_to_insulator_cations": 0.0, "bonds_along_the_face": 0.0, "share_with_under_four_bonds": 0.0}, "largest_force_left_ev_angstrom": 0.038, "quench_ps": 14.4, "structure_from_learned_potential": {"lattice_angstrom": [[8.708, 4.354, 0.0], [-4.354, 8.708, 0.0], [0.0, 0.0, 30.111]], "sites_fractional": [["Si", 0.028, 0.9957, 0.4381], ["Si", 0.3031, 0.1055, 0.4261], ["Si", 0.2128, 0.4061, 0.4282], ["Si", 0.4884, 0.5016, 0.4283], ["Si", 0.3906, 0.7992, 0.4302], ["Si", 0.675, 0.9005, 0.4382], ["Si", 0.574, 0.2052, 0.4357], ["Si", 0.9312, 0.296, 0.4381], ["Si", 0.8008, 0.5916, 0.4459], ["Si", 0.1036, 0.7019, 0.4293], ["C", 0.2522, 0.2547, 0.3933], ["C", 0.3465, 0.9497, 0.3948], ["C", 0.4438, 0.6521, 0.3951], ["C", 0.5449, 0.35, 0.3962], ["C", 0.6458, 0.0555, 0.4009], ["C", 0.7484, 0.749, 0.4043], ["C", 0.8497, 0.4433, 0.4045], ["C", 0.9558, 0.1434, 0.4011], ["C", 0.0525, 0.8534, 0.3972], ["C", 0.1536, 0.5528, 0.395], ["Si", 0.0987, 0.1988, 0.3606], ["Si", 0.1983, 0.9003, 0.3595], ["Si", 0.2994, 0.6009, 0.3588], ["Si", 0.4015, 0.3009, 0.3587], ["Si", 0.5015, 0.0011, 0.361], ["Si", 0.6026, 0.7004, 0.3628], ["Si", 0.7021, 0.3981, 0.3634], ["Si", 0.7999, 0.0998, 0.364], ["Si", 0.896, 0.8009, 0.3638], ["Si", 0.9968, 0.4993, 0.3626], ["C", 0.15, 0.05, 0.3254], ["C", 0.45, 0.15, 0.3254], ["C", 0.35, 0.45, 0.3254], ["C", 0.65, 0.55, 0.3254], ["C", 0.55, 0.85, 0.3254], ["C", 0.85, 0.95, 0.3254], ["C", 0.75, 0.25, 0.3254], ["C", 0.05, 0.35, 0.3254], ["C", 0.95, 0.65, 0.3254], ["C", 0.25, 0.75, 0.3254], ["Si", 0.0, 0.0, 0.2892], ["Si", 0.3, 0.1, 0.2892], ["Si", 0.2, 0.4, 0.2892], ["Si", 0.5, 0.5, 0.2892], ["Si", 0.4, 0.8, 0.2892], ["Si", 0.7, 0.9, 0.2892], ["Si", 0.6, 0.2, 0.2892], ["Si", 0.9, 0.3, 0.2892], ["Si", 0.8, 0.6, 0.2892], ["Si", 0.1, 0.7, 0.2892], ["C", 0.25, 0.25, 0.2531], ["C", 0.35, 0.95, 0.2531], ["C", 0.45, 0.65, 0.2531], ["C", 0.55, 0.35, 0.2531], ["C", 0.65, 0.05, 0.2531], ["C", 0.75, 0.75, 0.2531], ["C", 0.85, 0.45, 0.2531], ["C", 0.95, 0.15, 0.2531], ["C", 0.05, 0.85, 0.2531], ["C", 0.15, 0.55, 0.2531], ["Si", 0.1, 0.2, 0.2169], ["Si", 0.2, 0.9, 0.2169], ["Si", 0.3, 0.6, 0.2169], ["Si", 0.4, 0.3, 0.2169], ["Si", 0.5, 1.0, 0.2169], ["Si", 0.6, 0.7, 0.2169], ["Si", 0.7, 0.4, 0.2169], ["Si", 0.8, 0.1, 0.2169], ["Si", 0.9, 0.8, 0.2169], ["Si", 1.0, 0.5, 0.2169], ["C", 0.15, 0.05, 0.1808], ["C", 0.45, 0.15, 0.1808], ["C", 0.35, 0.45, 0.1808], ["C", 0.65, 0.55, 0.1808], ["C", 0.55, 0.85, 0.1808], ["C", 0.85, 0.95, 0.1808], ["C", 0.75, 0.25, 0.1808], ["C", 0.05, 0.35, 0.1808], ["C", 0.95, 0.65, 0.1808], ["C", 0.25, 0.75, 0.1808], ["Si", 0.0, 0.0, 0.1446], ["Si", 0.3, 0.1, 0.1446], ["Si", 0.2, 0.4, 0.1446], ["Si", 0.5, 0.5, 0.1446], ["Si", 0.4, 0.8, 0.1446], ["Si", 0.7, 0.9, 0.1446], ["Si", 0.6, 0.2, 0.1446], ["Si", 0.9, 0.3, 0.1446], ["Si", 0.8, 0.6, 0.1446], ["Si", 0.1, 0.7, 0.1446], ["C", 0.25, 0.25, 0.1085], ["C", 0.35, 0.95, 0.1085], ["C", 0.45, 0.65, 0.1085], ["C", 0.55, 0.35, 0.1085], ["C", 0.65, 0.05, 0.1085], ["C", 0.75, 0.75, 0.1085], ["C", 0.85, 0.45, 0.1085], ["C", 0.95, 0.15, 0.1085], ["C", 0.05, 0.85, 0.1085], ["C", 0.15, 0.55, 0.1085], ["Si", 0.0983, 0.1993, 0.0733], ["Si", 0.1945, 0.9014, 0.0717], ["Si", 0.2994, 0.6008, 0.0728], ["Si", 0.4049, 0.2998, 0.0718], ["Si", 0.5012, 0.0014, 0.0728], ["Si", 0.5979, 0.6996, 0.0722], ["Si", 0.6943, 0.3999, 0.0709], ["Si", 0.7999, 0.1005, 0.0723], ["Si", 0.904, 0.8026, 0.071], ["Si", 0.0005, 0.5023, 0.0728], ["C", 0.1444, 0.0526, 0.0352], ["C", 0.4548, 0.15, 0.0342], ["C", 0.3534, 0.4501, 0.0362], ["C", 0.6418, 0.5502, 0.0322], ["C", 0.5494, 0.8511, 0.0371], ["C", 0.8532, 0.953, 0.0349], ["C", 0.7459, 0.2498, 0.0357], ["C", 0.0483, 0.3507, 0.0385], ["C", 0.9538, 0.6513, 0.0335], ["C", 0.2447, 0.7508, 0.0359], ["Si", 0.9887, 0.0307, 0.9956], ["Si", 0.2983, 0.1003, 0.0022], ["Si", 0.2036, 0.3817, 0.005], ["Si", 0.4793, 0.5282, 0.9954], ["Si", 0.3927, 0.818, 0.0035], ["Si", 0.7043, 0.8897, 0.0019], ["Si", 0.6128, 0.1751, 0.9964], ["Si", 0.8944, 0.3156, 0.0029], ["Si", 0.799, 0.6021, 0.0003], ["Si", 0.1116, 0.6754, 0.9962], ["Sc", 0.0763, 0.1639, 0.5238], ["O", 0.2674, 0.2477, 0.6257], ["Sc", 0.5981, 0.4588, 0.7147], ["O", 0.1835, 0.6143, 0.7826], ["O", 0.2406, 0.8187, 0.6016], ["Sc", 0.6845, 0.8496, 0.7778], ["Sc", 0.9214, 0.0343, 0.6277], ["O", 0.4703, 0.0388, 0.6255], ["O", 0.6171, 0.5469, 0.4587], ["O", 0.031, 0.8209, 0.8419], ["Sc", 0.943, 0.5513, 0.7128], ["Sc", 0.3019, 0.7678, 0.8163], ["O", 0.1785, 0.4546, 0.8833], ["O", 0.6051, 0.2692, 0.9528], ["Sc", 0.104, 0.852, 0.714], ["Sc", 0.7414, 0.1441, 0.5278], ["O", 0.6606, 0.973, 0.5583], ["O", 0.4618, 0.5704, 0.662], ["O", 0.3908, 0.7576, 0.5322], ["O", 0.1133, 0.4173, 0.6938], ["O", 0.7165, 0.3109, 0.5672], ["Sc", 0.4084, 0.6842, 0.5898], ["Sc", 0.5329, 0.7535, 0.6875], ["Sc", 0.2188, 0.8478, 0.5314], ["O", 0.3714, 0.1463, 0.7191], ["O", 0.0782, 0.6826, 0.678], ["Sc", 0.6334, 0.4433, 0.524], ["O", 0.7181, 0.0273, 0.6419], ["O", 0.2876, 0.7727, 0.8803], ["O", 0.2133, 0.0468, 0.5547], ["Sc", 0.1168, 0.8935, 0.8973], ["O", 0.126, 0.7305, 0.946], ["Sc", 0.9526, 0.6582, 0.8047], ["Sc", 0.2671, 0.5958, 0.9151], ["O", 0.8089, 0.0305, 0.7904], ["O", 0.3437, 0.9571, 0.9751], ["O", 0.2492, 0.2437, 0.976], ["O", 0.4765, 0.8681, 0.7983], ["O", 0.0805, 0.3636, 0.4585], ["O", 0.8495, 0.4576, 0.9754], ["O", 0.6359, 0.267, 0.4816], ["O", 0.0952, 0.9911, 0.6639], ["O", 0.1196, 0.0831, 0.8609], ["Sc", 0.198, 0.2649, 0.7337], ["O", 0.3608, 0.461, 0.7356], ["O", 0.1705, 0.0785, 0.4574], ["O", 0.5805, 0.9387, 0.7189], ["O", 0.6486, 0.3793, 0.7752], ["O", 0.9712, 0.649, 0.4567], ["Sc", 0.7719, 0.3459, 0.6352], ["O", 0.0121, 0.952, 0.9508], ["O", 0.9417, 0.1827, 0.975], ["O", 0.1636, 0.5184, 0.9769], ["O", 0.9177, 0.4716, 0.7722], ["Si", 0.6061, 0.9541, 0.6082], ["O", 0.525, 0.8476, 0.4575], ["Sc", 0.8246, 0.2442, 0.7645], ["O", 0.4308, 0.1448, 0.4573], ["Sc", 0.0182, 0.0093, 0.8058], ["O", 0.7502, 0.6928, 0.8188], ["O", 0.9548, 0.5195, 0.5981], ["O", 0.6209, 0.4284, 0.8779], ["O", 0.9185, 0.0702, 0.5575], ["O", 0.4083, 0.2537, 0.8893], ["O", 0.3501, 0.4518, 0.4568], ["Sc", 0.624, 0.5262, 0.8194], ["Si", 0.3012, 0.493, 0.7857], ["O", 0.4317, 0.6821, 0.974], ["O", 0.937, 0.7622, 0.7479], ["O", 0.7448, 0.2271, 0.7066], ["O", 0.7501, 0.7467, 0.9747], ["Sc", 0.4142, 0.3929, 0.6183], ["O", 0.9431, 0.2393, 0.6331], ["O", 0.49, 0.4962, 0.5662], ["O", 0.4142, 0.5691, 0.8173], ["O", 0.2443, 0.7565, 0.4572], ["O", 0.056, 0.7111, 0.5404], ["O", 0.5648, 0.3195, 0.6554], ["O", 0.0135, 0.9317, 0.4881], ["Sc", 0.994, 0.5141, 0.5328], ["O", 0.572, 0.794, 0.6198], ["O", 0.893, 0.2303, 0.486], ["O", 0.3279, 0.7928, 0.7053], ["Sc", 0.3864, 0.9605, 0.7464], ["O", 0.6161, 0.658, 0.738], ["Si", 0.5248, 0.3462, 0.9116], ["Sc", 0.8777, 0.8694, 0.5367], ["Sc", 0.2627, 0.0366, 0.6194], ["O", 0.7601, 0.9526, 0.4805], ["O", 0.2464, 0.3398, 0.7987], ["Sc", 0.0598, 0.704, 0.6104], ["O", 0.6556, 0.0254, 0.9742], ["O", 0.1008, 0.3447, 0.55], ["O", 0.8071, 0.5507, 0.5027], ["O", 0.1937, 0.9219, 0.7726], ["O", 0.0338, 0.1749, 0.7609], ["O", 0.2433, 0.5369, 0.6182], ["O", 0.777, 0.5001, 0.6788], ["Sc", 0.5752, 0.1287, 0.6855], ["Sc", 0.224, 0.2696, 0.8634], ["O", 0.4466, 0.4626, 0.9453], ["Sc", 0.0982, 0.3692, 0.6196], ["Sc", 0.2629, 0.5807, 0.6867], ["O", 0.9078, 0.8394, 0.602]]}, "structure_after_r2scan": {"lattice_angstrom": [[8.708, 4.354, 0.0], [-4.354, 8.708, 0.0], [0.0, 0.0, 30.111]], "sites_fractional": [["Si", 0.0277, 0.9916, 0.4381], ["Si", 0.3035, 0.105, 0.4264], ["Si", 0.2138, 0.407, 0.4289], ["Si", 0.4912, 0.5014, 0.429], ["Si", 0.3927, 0.7992, 0.4296], ["Si", 0.6761, 0.8982, 0.4375], ["Si", 0.5764, 0.2012, 0.4351], ["Si", 0.935, 0.2922, 0.4396], ["Si", 0.8064, 0.5871, 0.4462], ["Si", 0.1045, 0.7024, 0.4297], ["C", 0.2518, 0.2548, 0.3939], ["C", 0.347, 0.9499, 0.3946], ["C", 0.4455, 0.6513, 0.3952], ["C", 0.5464, 0.3491, 0.3966], ["C", 0.6464, 0.0534, 0.4002], ["C", 0.7486, 0.7474, 0.4039], ["C", 0.8522, 0.4401, 0.4048], ["C", 0.9566, 0.1416, 0.4014], ["C", 0.0543, 0.8525, 0.3967], ["C", 0.1546, 0.553, 0.3954], ["Si", 0.0992, 0.1986, 0.361], ["Si", 0.1989, 0.9005, 0.3596], ["Si", 0.3001, 0.601, 0.3592], ["Si", 0.4017, 0.301, 0.3593], ["Si", 0.5015, 0.0008, 0.361], ["Si", 0.6035, 0.7002, 0.3629], ["Si", 0.7032, 0.3978, 0.3638], ["Si", 0.8007, 0.0996, 0.364], ["Si", 0.8965, 0.8001, 0.364], ["Si", 0.9978, 0.4986, 0.3632], ["C", 0.15, 0.05, 0.3254], ["C", 0.45, 0.15, 0.3254], ["C", 0.35, 0.45, 0.3254], ["C", 0.65, 0.55, 0.3254], ["C", 0.55, 0.85, 0.3254], ["C", 0.85, 0.95, 0.3254], ["C", 0.75, 0.25, 0.3254], ["C", 0.05, 0.35, 0.3254], ["C", 0.95, 0.65, 0.3254], ["C", 0.25, 0.75, 0.3254], ["Si", 0.0, 0.0, 0.2892], ["Si", 0.3, 0.1, 0.2892], ["Si", 0.2, 0.4, 0.2892], ["Si", 0.5, 0.5, 0.2892], ["Si", 0.4, 0.8, 0.2892], ["Si", 0.7, 0.9, 0.2892], ["Si", 0.6, 0.2, 0.2892], ["Si", 0.9, 0.3, 0.2892], ["Si", 0.8, 0.6, 0.2892], ["Si", 0.1, 0.7, 0.2892], ["C", 0.25, 0.25, 0.2531], ["C", 0.35, 0.95, 0.2531], ["C", 0.45, 0.65, 0.2531], ["C", 0.55, 0.35, 0.2531], ["C", 0.65, 0.05, 0.2531], ["C", 0.75, 0.75, 0.2531], ["C", 0.85, 0.45, 0.2531], ["C", 0.95, 0.15, 0.2531], ["C", 0.05, 0.85, 0.2531], ["C", 0.15, 0.55, 0.2531], ["Si", 0.1, 0.2, 0.2169], ["Si", 0.2, 0.9, 0.2169], ["Si", 0.3, 0.6, 0.2169], ["Si", 0.4, 0.3, 0.2169], ["Si", 0.5, 1.0, 0.2169], ["Si", 0.6, 0.7, 0.2169], ["Si", 0.7, 0.4, 0.2169], ["Si", 0.8, 0.1, 0.2169], ["Si", 0.9, 0.8, 0.2169], ["Si", 1.0, 0.5, 0.2169], ["C", 0.15, 0.05, 0.1808], ["C", 0.45, 0.15, 0.1808], ["C", 0.35, 0.45, 0.1808], ["C", 0.65, 0.55, 0.1808], ["C", 0.55, 0.85, 0.1808], ["C", 0.85, 0.95, 0.1808], ["C", 0.75, 0.25, 0.1808], ["C", 0.05, 0.35, 0.1808], ["C", 0.95, 0.65, 0.1808], ["C", 0.25, 0.75, 0.1808], ["Si", 0.0, 0.0, 0.1446], ["Si", 0.3, 0.1, 0.1446], ["Si", 0.2, 0.4, 0.1446], ["Si", 0.5, 0.5, 0.1446], ["Si", 0.4, 0.8, 0.1446], ["Si", 0.7, 0.9, 0.1446], ["Si", 0.6, 0.2, 0.1446], ["Si", 0.9, 0.3, 0.1446], ["Si", 0.8, 0.6, 0.1446], ["Si", 0.1, 0.7, 0.1446], ["C", 0.25, 0.25, 0.1085], ["C", 0.35, 0.95, 0.1085], ["C", 0.45, 0.65, 0.1085], ["C", 0.55, 0.35, 0.1085], ["C", 0.65, 0.05, 0.1085], ["C", 0.75, 0.75, 0.1085], ["C", 0.85, 0.45, 0.1085], ["C", 0.95, 0.15, 0.1085], ["C", 0.05, 0.85, 0.1085], ["C", 0.15, 0.55, 0.1085], ["Si", 0.0985, 0.1985, 0.0732], ["Si", 0.1949, 0.9007, 0.0717], ["Si", 0.2996, 0.6002, 0.0727], ["Si", 0.4052, 0.299, 0.0718], ["Si", 0.5016, 0.0009, 0.0725], ["Si", 0.598, 0.6991, 0.0721], ["Si", 0.6951, 0.399, 0.071], ["Si", 0.8007, 0.0996, 0.0721], ["Si", 0.9044, 0.8019, 0.0708], ["Si", 0.001, 0.5013, 0.0726], ["C", 0.1456, 0.0519, 0.0356], ["C", 0.4557, 0.1495, 0.0341], ["C", 0.3538, 0.4489, 0.0365], ["C", 0.6425, 0.5491, 0.0326], ["C", 0.5497, 0.8501, 0.0371], ["C", 0.8542, 0.9517, 0.0349], ["C", 0.7471, 0.249, 0.0361], ["C", 0.0485, 0.3491, 0.0387], ["C", 0.9545, 0.6503, 0.0337], ["C", 0.245, 0.7499, 0.036], ["Si", 0.9916, 0.0282, 0.9956], ["Si", 0.2991, 0.0989, 0.0024], ["Si", 0.2039, 0.38, 0.0055], ["Si", 0.4812, 0.5253, 0.9961], ["Si", 0.3932, 0.8157, 0.0035], ["Si", 0.7049, 0.889, 0.002], ["Si", 0.615, 0.1747, 0.9968], ["Si", 0.8951, 0.3133, 0.0029], ["Si", 0.7996, 0.6008, 0.0006], ["Si", 0.112, 0.6741, 0.9965], ["Sc", 0.0918, 0.1228, 0.5255], ["O", 0.2881, 0.2051, 0.6268], ["Sc", 0.6266, 0.4057, 0.7186], ["O", 0.2009, 0.592, 0.7807], ["O", 0.2638, 0.7752, 0.6033], ["Sc", 0.7018, 0.8422, 0.784], ["Sc", 0.9416, 0.0036, 0.6277], ["O", 0.4924, 0.9982, 0.6262], ["O", 0.6215, 0.5434, 0.4596], ["O", 0.0619, 0.7999, 0.8413], ["Sc", 0.9688, 0.5174, 0.7159], ["Sc", 0.3128, 0.7487, 0.8185], ["O", 0.1874, 0.4463, 0.8841], ["O", 0.6139, 0.2695, 0.9533], ["Sc", 0.128, 0.8146, 0.7141], ["Sc", 0.7547, 0.1286, 0.5269], ["O", 0.683, 0.9393, 0.5604], ["O", 0.4855, 0.5272, 0.6641], ["O", 0.4186, 0.7123, 0.5344], ["O", 0.1366, 0.3801, 0.6961], ["O", 0.7489, 0.3031, 0.5623], ["Sc", 0.4315, 0.6422, 0.5934], ["Sc", 0.5613, 0.7065, 0.6926], ["Sc", 0.2441, 0.7959, 0.5336], ["O", 0.3985, 0.1151, 0.72], ["O", 0.1007, 0.645, 0.6779], ["Sc", 0.6443, 0.4293, 0.5219], ["O", 0.7428, 0.9818, 0.6447], ["O", 0.3038, 0.7625, 0.8829], ["O", 0.2238, 0.9999, 0.5558], ["Sc", 0.1322, 0.8834, 0.8985], ["O", 0.1283, 0.7251, 0.9459], ["Sc", 0.9723, 0.6368, 0.806], ["Sc", 0.2739, 0.5876, 0.917], ["O", 0.8314, 0.0085, 0.7961], ["O", 0.3441, 0.9553, 0.9755], ["O", 0.2498, 0.2422, 0.9764], ["O", 0.4924, 0.8479, 0.8013], ["O", 0.081, 0.3686, 0.4596], ["O", 0.8504, 0.4563, 0.9761], ["O", 0.6469, 0.2535, 0.4809], ["O", 0.1151, 0.9539, 0.6635], ["O", 0.1381, 0.0672, 0.8615], ["Sc", 0.2241, 0.2361, 0.7373], ["O", 0.3801, 0.426, 0.7387], ["O", 0.171, 0.0741, 0.4575], ["O", 0.6061, 0.898, 0.7216], ["O", 0.6716, 0.3524, 0.7829], ["O", 0.9677, 0.6581, 0.4558], ["Sc", 0.8024, 0.3438, 0.6287], ["O", 0.0229, 0.95, 0.9513], ["O", 0.9417, 0.1796, 0.9752], ["O", 0.1635, 0.516, 0.9774], ["O", 0.9376, 0.4482, 0.7763], ["Si", 0.6291, 0.913, 0.6105], ["O", 0.5254, 0.8479, 0.4576], ["Sc", 0.8412, 0.2212, 0.7725], ["O", 0.4318, 0.1455, 0.4571], ["Sc", 0.044, 0.9891, 0.8061], ["O", 0.7733, 0.6821, 0.8201], ["O", 0.9653, 0.4789, 0.6017], ["O", 0.6304, 0.4298, 0.879], ["O", 0.9255, 0.0493, 0.5585], ["O", 0.4206, 0.2489, 0.8904], ["O", 0.3524, 0.4516, 0.4569], ["Sc", 0.6389, 0.5191, 0.8173], ["Si", 0.3177, 0.4713, 0.7873], ["O", 0.4322, 0.6786, 0.9747], ["O", 0.9628, 0.7316, 0.7476], ["O", 0.7398, 0.1957, 0.7189], ["O", 0.7508, 0.7455, 0.9755], ["Sc", 0.4388, 0.3511, 0.6215], ["O", 0.952, 0.2099, 0.6355], ["O", 0.5104, 0.4561, 0.5698], ["O", 0.425, 0.5518, 0.8194], ["O", 0.2482, 0.7552, 0.4576], ["O", 0.0972, 0.6444, 0.5406], ["O", 0.6035, 0.2795, 0.6525], ["O", 0.0133, 0.9233, 0.4877], ["Sc", 0.0008, 0.4645, 0.5349], ["O", 0.5967, 0.7529, 0.6226], ["O", 0.9074, 0.2209, 0.4878], ["O", 0.3533, 0.7548, 0.7063], ["Sc", 0.4093, 0.9271, 0.746], ["O", 0.626, 0.6063, 0.7446], ["Si", 0.5349, 0.3461, 0.9119], ["Sc", 0.8774, 0.854, 0.5358], ["Sc", 0.2836, 0.9934, 0.62], ["O", 0.7616, 0.9511, 0.4796], ["O", 0.2606, 0.3201, 0.8021], ["Sc", 0.0812, 0.6629, 0.6099], ["O", 0.6565, 0.0246, 0.9747], ["O", 0.1155, 0.3029, 0.5531], ["O", 0.8193, 0.5364, 0.5019], ["O", 0.2154, 0.8977, 0.7717], ["O", 0.0537, 0.1537, 0.7636], ["O", 0.2644, 0.494, 0.6208], ["O", 0.8002, 0.4653, 0.6836], ["Sc", 0.6012, 0.092, 0.6862], ["Sc", 0.2346, 0.2592, 0.8664], ["O", 0.4519, 0.459, 0.9459], ["Sc", 0.1219, 0.3279, 0.6227], ["Sc", 0.286, 0.5437, 0.6885], ["O", 0.9395, 0.809, 0.5967]]}, "definitions": "The barrier for holes is the channel's valence edge less the insulator's, and that for electrons is the insulator's conduction edge less the channel's. By our own rule, the glass's valence edge passes over one filled level for every 20 anions, which in oxides usually puts it 0.2 to 0.7 eV under the highest, and with nitrogen can put it further. Its conduction edge passes over up to as many empty levels that are spread over fewer than ten atoms.", "run_times": ["r²SCAN and HSE06 on the channel's crystal in our DFT code (8 atoms): 9 s on 16 vCPUs (AMD EPYC).", "melt, quench and vibrations of the glass with PET-MAD, 6 runs (107 atoms): 1,843 to 2,151 s each on 4 vCPUs (AMD EPYC).", "r²SCAN relaxation of the glass in our DFT code, 6 runs (107 atoms): 164 to 900 s each on 16 vCPUs (AMD EPYC, Intel Xeon).", "levels of the glass in our DFT code, once with HSE06 and twice with dielectric-dependent PBE0, 6 runs (107 atoms): 231 to 603 s each on 16 vCPUs (AMD EPYC, Intel Xeon).", "melt and quench of the insulator on the channel with PET-MAD, 10 runs (234 atoms): 559 to 1,504 s each on 16 vCPUs (AMD EPYC, Intel Xeon).", "r²SCAN relaxation of the stack in our DFT code, 10 runs (234 atoms): 95 to 248 s each on 16 vCPUs (AMD EPYC, Intel Xeon)."]}